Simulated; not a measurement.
{"film": "amorphous GeS₂", "gas": "CO₂", "method": "Plane-wave PAW DFT in VASP 6.6.1, at Γ, in fixed periodic cells with one neutral molecule or atom of the gas. The learned potential PET-MAD-S 1.6, with D3, proposed the sites and paths, and chose the optimiser's steps. Any structure here was then relaxed on r²SCAN+rVV10's own forces, with a cutoff of 400 eV and VASP's standard PAW datasets for most non-metals. Those settings also gave the vibrations, and leave multiple bonds such as N₂'s about 1% too long. Energies are single points at those structures, with more accurate datasets and a cutoff of 600 eV, in r²SCAN+rVV10, rev-vdW-DF2, PBE0-D3(BJ) and r²SCAN. The last lacks long-range dispersion, and any of them may prefer another site or path than the first's. Spin is assumed to be absent. Energies have no zero-point or thermal term, unless they say so.", "cells": "The film is modelled by 6 periodic cells, with no surface, which were chosen from 10 for a low energy and a wide gap. First a learned NEP potential quenched them from the melt at a median of about 0.5 K/ps under 0.3 GPa, and the learned PET-MAD-S 1.6 annealed those. r²SCAN, in an earlier build of our DFT code, then aged each by keeping whichever of over 100 local disturbances lowered it, and r²SCAN+rVV10 relaxed it to zero stress. This case tried 5 of them, with their atoms relaxed again in VASP.", "check_against_measurements": "This case has no verdict of its own. r²SCAN+rVV10's medians, with zero-point energy, were compared with measurements by marks that were set beforehand. Plain, melt-quenched amorphous SiO₂ passes, against silica glass. For He, Ne, H₂, O₂, Ar and N₂ the barriers to diffusion are off by 0.11 eV (14%) on average, and the permeabilities, at 200 to 1,000 °C, by a factor of 5. With Kr too, the permeabilities' activation energies are off by 0.16 eV (19%). Ar's barriers are too high, and O₂'s and N₂'s too low. SiO₂ of ordinary density that was built by bond switching is too open: its permeabilities are about 30 times too high, and their activation energies just miss their mark of 25%. A looser set of four barriers to diffusion, whose real films may differ from these cells, is off by 44%, and misses its mark of 35%. He's in amorphous ZrSiO₄ is within 1%, and water's is too low by under 10% in SiO₂ and by about a quarter in porous SiCOH, but H₂'s in hydrogenated carbon is six times too high. Against membranes that probably have pores or defects, with no mark, the activation energies of He and H₂ in SiC:H are six to eight times too high, and in the most methylated SiCOH, He's is about 20% too high and CO₂'s a third of the measured one. So a deposited film may pass a gas far more easily than these cells do.", "known_errors": "These are of the barrier to permeation in r²SCAN+rVV10, with percentages of the values' mean size. A case's cells scatter by 0.42 eV (37%) on average, as a standard deviation, so a median of five is itself rough. In cells of 22 films, nearly all of light elements, eight k-points or single points in a second code (our DFT code) each moved it by under 0.01 eV (under 1%) on average. Relaxing at the final settings moved it by 0.02 eV (1%), mostly through one cell that fell by a fifth. In the learned potential, eight copies of the cell with one molecule lowered it by 0.04 eV (3%) on average, and by up to 0.12 eV, in the 20 that converged. A harder search from another seed gave the same value, to 0.03 eV, in 24 of 28 cells, a lower one in two, a higher one in one, and no path in one. ", "film_alone": {"atoms_in_a_cell": {"Ge": 34, "S": 68}, "density_g_per_cm3": 2.72, "median_gap_at_Γ_eV": {"r²SCAN+rVV10": 1.5, "rev-vdW-DF2": 1.31, "PBE0-D3(BJ)": 2.79, "r²SCAN": 1.51}}, "definitions": "A cell's path is the lowest that was found on which the gas can go on without end, in any one direction, through the periodic film. A window is a narrow place between two voids, and a top is a maximum of the energy along a path. The barrier to permeation is the highest top's energy minus the free gas's, and is negative where the whole path lies below that. The barrier to diffusion is that top's energy minus the cell's lowest site's, for a gas that has come to equilibrium among the sites. The gas has to stay whole, with no new covalent bond, though it may bind to a metal's ion, and H₂O, NH₃, HF and H₂ to any cation. Nothing here includes pinholes, cracks, grain boundaries, pores wider than a cell or transport after a reaction, any of which can carry far more in a real film. The potential searched the windows, dropping any hop in which the gas reacts, and it alone shows that a path joins up. DFT converged those of its tops that could be the highest, and their rivals, and then relaxed to both sides of the highest. A ring is a loop of the film's bonds at that top. The gas is followed in straight lines from the top to the minima on both sides, and may cross the smallest ring well before or after the top, which counts only if that ring is still whole. A larger ring is also named if one was found around the gas at the top. A top's lowest vibration is taken for the one along the path, and is left out. The gas's vibrations are harmonic, with the film held. One whose force constant is negative or under 0.05 eV/Å² is listed as soft, and is raised to that wherever it's used. The film's strain energy is that of its atoms as they stand, with the gas taken away, minus the relaxed film's. Two of the film's atoms count as bonded up to 0.33 Å beyond their covalent radii's sum, but not a metal to a metal, Si or Ge, nor two cations that only share an edge. A bond is listed as broken or made only if their distance also changes by more than 0.5 Å.", "cells_with_a_value": 5, "doubts": ["Some of these results are doubtful; see the notes after them."], "median_barrier_to_permeation_eV": {"r²SCAN+rVV10": 0.28, "rev-vdW-DF2": 0.38, "PBE0-D3(BJ)": 0.25, "r²SCAN": 0.61}, "methods_with_dispersion_agree_on_that": {"on_the_sign": true, "spread_eV": 0.13, "as_a_percent_of_r²SCAN+rVV10's": 46}, "median_barrier_to_diffusion_eV": {"r²SCAN+rVV10": 0.72, "rev-vdW-DF2": 0.74, "PBE0-D3(BJ)": 0.65, "r²SCAN": 0.76}, "r²SCAN+rVV10's_medians_with_the_gas's_zero-point_energy_eV": {"permeation": 0.3, "diffusion": 0.73}, "rough_permeability": {"about": "By transition-state theory at each cell's highest top alone: (kT/h) × (q_top/q_gas) × exp(−E/kT) × L²/(3V) ÷ RT. E is the barrier to permeation with no zero-point energy, L the path's repeat and V the cell's volume. q_top is the partition function of the gas's vibrations there, less the lowest, and q_gas the free ideal gas's in a unit volume, both from the bottoms of their wells. Every method takes r²SCAN+rVV10's vibrations. For a dilute gas, the flux through a film is this times the difference in pressure, divided by the thickness. It leaves out other paths and tops, tunnelling, the film's own motion and any change in the film on heating. It's therefore uncertain by a power of ten at best, and by many where the barrier is high, the film is cold or the cells differ. At 25 °C the median cell's lowest site would be half full at about 1e5 Pa, above which the gas isn't dilute and this may not hold.", "median_log10_of_mol_per_m_s_Pa": {"25 °C": {"r²SCAN+rVV10": -20.9, "rev-vdW-DF2": -22.6, "PBE0-D3(BJ)": -20.4, "r²SCAN": -26.4}, "200 °C": {"r²SCAN+rVV10": -18.9, "rev-vdW-DF2": -19.9, "PBE0-D3(BJ)": -18.6, "r²SCAN": -22.3}, "400 °C": {"r²SCAN+rVV10": -17.8, "rev-vdW-DF2": -18.5, "PBE0-D3(BJ)": -17.5, "r²SCAN": -20.2}}, "r²SCAN+rVV10's_in_each_cell": {"25 °C": [-23.4, -22.3, -20.9, -14.0, -20.8], "200 °C": [-20.6, -19.8, -18.9, -14.3, -18.8], "400 °C": [-19.0, -18.4, -17.8, -14.4, -17.7]}}, "by_cell": {"cell 1": {"search": "The potential tried 73 windows and relaxed 76 hops among 58 sites, in 49,109 force calls. The path repeats after 13.9 Å. DFT was run at 4 of its 13 tops, and at 2 of rival paths. It found a dip beside the highest, and so searched on beyond that.", "highest_top": {"energy_above_the_free_gas_eV": {"r²SCAN+rVV10": 0.41, "rev-vdW-DF2": 0.49, "PBE0-D3(BJ)": 0.38, "r²SCAN": 0.73}, "r²SCAN+rVV10": {"it_is": "a converged saddle", "zero-point_energy_above_the_free_gas's_eV": 0.02, "gas's_wavenumbers_per_cm": [140, 150, 170, 190, 550, 580, 1330, 2370], "gas's_bonds_Å": [1.17, 1.171], "nearest_contacts_Å": "O···S 2.87, C···S 2.88, C···S 2.91, O···Ge 2.94, O···S 3.05, O···S 3.10", "gas's_Bader_charge": -0.09, "from_its_centre_to_the_untouched_film's_nearest_atom_Å": 1.87, "film's_largest_move_Å": "S 1.10", "film's_strain_energy_eV": 0.55, "film's_bonds_changed": "none", "gas's_atoms_from_its_centre_Å": "C -0.01 0.02 0.01; O 0.90 0.10 0.75; O -0.89 -0.12 -0.75", "film's_atoms_within_4_Å_of_that_centre": "S -1.85 0.99 2.00; S 0.95 2.41 -1.36; S -0.34 -3.11 -0.82; S 2.77 -1.31 -1.37; Ge -0.15 0.33 3.48; S -0.20 -0.53 -3.51; Ge 1.84 -3.07 -0.36; Ge 0.10 1.70 -3.31; S 2.00 -2.59 1.81; Ge -2.71 -0.96 2.52"}}, "barrier_to_diffusion_eV": {"r²SCAN+rVV10": 0.75, "rev-vdW-DF2": 0.75, "PBE0-D3(BJ)": 0.67, "r²SCAN": 0.76}, "the_step_across_that_top_in_r²SCAN+rVV10": {"gas's_move_Å": 3.5, "film's_largest_move_Å": 1.5, "smallest_ring_found_that_the_gas_passes_through": "our search found none, but can miss a large one", "top_above_the_minima_on_its_two_sides,_at_the_relaxations'_settings_eV": [0.42, 0.09]}}, "cell 2": {"search": "The potential tried 72 windows and relaxed 91 hops among 53 sites, in 50,255 force calls. The path repeats after 13.5 Å. DFT was run at 4 of its 9 tops, and at 6 of rival paths. It found a dip beside the highest, and so searched on beyond that.", "highest_top": {"energy_above_the_free_gas_eV": {"r²SCAN+rVV10": 0.36, "rev-vdW-DF2": 0.45, "PBE0-D3(BJ)": 0.39, "r²SCAN": 0.69}, "r²SCAN+rVV10": {"it_is": "a converged saddle", "zero-point_energy_above_the_free_gas's_eV": 0.03, "gas's_wavenumbers_per_cm": [90, 100, 150, 210, 580, 620, 1350, 2400], "gas's_bonds_Å": [1.166, 1.17], "nearest_contacts_Å": "O···S 2.88, O···S 2.90, C···S 2.93, O···S 3.09, O···Ge 3.14, O···S 3.18", "gas's_Bader_charge": -0.07, "from_its_centre_to_the_untouched_film's_nearest_atom_Å": 2.52, "film's_largest_move_Å": "S 0.61", "film's_strain_energy_eV": 0.33, "film's_bonds_changed": "none", "gas's_atoms_from_its_centre_Å": "C 0.01 0.00 -0.01; O 0.06 1.17 0.00; O -0.07 -1.17 0.01", "film's_atoms_within_4_Å_of_that_centre": "S 0.34 -0.65 -2.82; S 0.63 -0.46 2.82; S -2.91 1.22 -1.13; S 3.41 0.45 0.63; Ge -1.55 -0.29 3.24; S -2.34 -2.03 2.10; S -2.27 1.70 2.48; Ge -0.66 -2.62 -2.71; S 1.85 3.42 0.09"}}, "barrier_to_diffusion_eV": {"r²SCAN+rVV10": 0.79, "rev-vdW-DF2": 0.77, "PBE0-D3(BJ)": 0.8, "r²SCAN": 0.81}, "the_step_across_that_top_in_r²SCAN+rVV10": {"gas's_move_Å": 1.3, "film's_largest_move_Å": 0.5, "smallest_ring_found_that_the_gas_passes_through": "our search found none, but can miss a large one", "top_above_the_minima_on_its_two_sides,_at_the_relaxations'_settings_eV": [0.06, 0.07]}}, "cell 3": {"search": "The potential tried 74 windows and relaxed 69 hops among 47 sites, in 37,955 force calls. The path repeats after 13.8 Å. DFT was run at 3 of its 6 tops, and at 7 of rival paths.", "highest_top": {"energy_above_the_free_gas_eV": {"r²SCAN+rVV10": 0.28, "rev-vdW-DF2": 0.38, "PBE0-D3(BJ)": 0.23, "r²SCAN": 0.6}, "r²SCAN+rVV10": {"it_is": "a converged saddle", "zero-point_energy_above_the_free_gas's_eV": 0.03, "gas's_wavenumbers_per_cm": [100, 110, 150, 180, 600, 600, 1350, 2400], "gas's_bonds_Å": [1.167, 1.17], "nearest_contacts_Å": "C···S 2.88, O···S 3.01, O···S 3.05, C···S 3.13, O···S 3.15, O···Ge 3.17", "gas's_Bader_charge": -0.07, "from_its_centre_to_the_untouched_film's_nearest_atom_Å": 2.67, "film's_largest_move_Å": "S 0.81", "film's_strain_energy_eV": 0.34, "film's_bonds_changed": "none", "gas's_atoms_from_its_centre_Å": "C 0.00 0.01 0.00; O 0.17 0.79 0.84; O -0.17 -0.79 -0.84", "film's_atoms_within_4_Å_of_that_centre": "S -0.79 2.05 -1.87; S 2.74 0.99 -1.17; S -0.84 -2.97 1.20; Ge 1.28 1.83 -2.63; S -2.22 0.12 2.84; Ge -1.13 -1.79 3.12; S 1.31 0.39 3.60; S -3.56 -1.38 -0.60; S 2.04 -2.53 -2.27"}}, "barrier_to_diffusion_eV": {"r²SCAN+rVV10": 0.58, "rev-vdW-DF2": 0.58, "PBE0-D3(BJ)": 0.51, "r²SCAN": 0.58}, "the_step_across_that_top_in_r²SCAN+rVV10": {"gas's_move_Å": 3.7, "film's_largest_move_Å": 0.6, "smallest_ring_found_that_the_gas_passes_through": "Ge₁₄S₁₄", "top_above_the_minima_on_its_two_sides,_at_the_relaxations'_settings_eV": [0.49, 0.26]}}, "cell 4": {"search": "The potential tried 72 windows and relaxed 31 hops among 61 sites, in 20,634 force calls. The path repeats after 20.2 Å. DFT was run at 3 of its 15 tops, and at 0 of rival paths.", "highest_top": {"energy_above_the_free_gas_eV": {"r²SCAN+rVV10": -0.09, "rev-vdW-DF2": -0.03, "PBE0-D3(BJ)": -0.07, "r²SCAN": 0.2}, "r²SCAN+rVV10": {"it_is": "a converged saddle", "zero-point_energy_above_the_free_gas's_eV": 0.02, "gas's_wavenumbers_per_cm": [60, 110, 110, 160, 620, 630, 1350, 2400], "gas's_bonds_Å": [1.166, 1.171], "nearest_contacts_Å": "O···S 2.96, C···S 2.99, O···S 3.04, O···S 3.14, O···S 3.33, O···S 3.53", "gas's_Bader_charge": -0.05, "from_its_centre_to_the_untouched_film's_nearest_atom_Å": 2.76, "film's_largest_move_Å": "S 0.30", "film's_strain_energy_eV": 0.09, "film's_bonds_changed": "none", "gas's_atoms_from_its_centre_Å": "C 0.00 0.00 -0.01; O 1.00 -0.47 0.39; O -1.00 0.47 -0.39", "film's_atoms_within_4_Å_of_that_centre": "S -1.60 -2.23 1.16; S -0.37 0.45 3.29; S 3.23 -0.06 -1.50; S -1.95 2.94 1.10; S -0.94 0.58 -3.53; S -1.24 -2.76 -2.31; S 2.29 2.74 1.39; Ge -1.81 -1.25 3.16"}}, "barrier_to_diffusion_eV": {"r²SCAN+rVV10": 0.31, "rev-vdW-DF2": 0.34, "PBE0-D3(BJ)": 0.3, "r²SCAN": 0.37}, "the_step_across_that_top_in_r²SCAN+rVV10": {"gas's_move_Å": 2.9, "film's_largest_move_Å": 0.4, "smallest_ring_found_that_the_gas_passes_through": "Ge₁₀S₁₀", "top_above_the_minima_on_its_two_sides,_at_the_relaxations'_settings_eV": [0.16, 0.21]}}, "cell 5": {"search": "The potential tried 74 windows and relaxed 75 hops among 49 sites, in 32,828 force calls. The path repeats after 13.7 Å. DFT was run at 3 of its 9 tops, and at 3 of rival paths.", "highest_top": {"energy_above_the_free_gas_eV": {"r²SCAN+rVV10": 0.27, "rev-vdW-DF2": 0.35, "PBE0-D3(BJ)": 0.25, "r²SCAN": 0.61}, "r²SCAN+rVV10": {"it_is": "a converged saddle", "zero-point_energy_above_the_free_gas's_eV": 0.03, "gas's_wavenumbers_per_cm": [60, 140, 160, 180, 590, 620, 1350, 2390], "gas's_bonds_Å": [1.166, 1.172], "nearest_contacts_Å": "O···S 2.82, O···S 2.87, O···S 2.90, C···S 2.96, O···S 3.20, O···Ge 3.51", "gas's_Bader_charge": -0.06, "from_its_centre_to_the_untouched_film's_nearest_atom_Å": 2.53, "film's_largest_move_Å": "S 0.78", "film's_strain_energy_eV": 0.28, "film's_bonds_changed": "none", "gas's_atoms_from_its_centre_Å": "C 0.01 -0.01 -0.01; O -0.91 -0.05 -0.73; O 0.90 0.06 0.74", "film's_atoms_within_4_Å_of_that_centre": "S -0.71 2.83 -0.48; S 1.53 -1.00 -2.35; S -2.42 -1.96 0.69; S -1.11 0.48 3.19; Ge -2.95 -0.31 2.12; S 3.55 -0.99 0.43; Ge -2.20 2.86 1.19"}}, "barrier_to_diffusion_eV": {"r²SCAN+rVV10": 0.72, "rev-vdW-DF2": 0.74, "PBE0-D3(BJ)": 0.65, "r²SCAN": 0.77}, "the_step_across_that_top_in_r²SCAN+rVV10": {"gas's_move_Å": 5.7, "film's_largest_move_Å": 1.0, "smallest_ring_found_that_the_gas_passes_through": "Ge₁₁S₁₂", "top_above_the_minima_on_its_two_sides,_at_the_relaxations'_settings_eV": [0.09, 0.67]}}}, "notes_on_the_results": {"doubts": ["At cell 1's lowest site, the relaxation stopped at its limit, with forces of up to 0.05 eV/Å.", "In r²SCAN+rVV10 the gas stops in a dip beside cell 2's highest top, and the top beyond that dip wasn't found, so the value is only a lower bound for that path."]}, "run_times": ["r²SCAN+rVV10 relaxation and vibrations of the free gas, in VASP (3 atoms): 608 s on 16 vCPUs (Intel Xeon).", "single points in r²SCAN+rVV10, then rev-vdW-DF2, then r²SCAN, then PBE0-D3(BJ), in VASP, 16 runs (3 to 105 atoms): 222 to 8,133 s each on 16 vCPUs (AMD EPYC, Intel Xeon).", "r²SCAN+rVV10 relaxation of the film alone, in VASP, 12 runs (102 atoms): 590 to 3,232 s each on 16 vCPUs (AMD EPYC, Intel Xeon).", "the search for sites and paths with the learned potential PET-MAD-S 1.6, 5 runs (105 atoms): 2,756 to 6,542 s each on 16 vCPUs (AMD EPYC).", "r²SCAN+rVV10 relaxation of the gas at a site, in VASP, 20 runs (105 atoms): 552 to 7,472 s each on 16 vCPUs (AMD EPYC, Intel Xeon).", "r²SCAN+rVV10 search for the saddle at a top, in VASP, 37 runs (105 atoms): 1,152 to 18,934 s each on 16 vCPUs (AMD EPYC, Intel Xeon).", "r²SCAN+rVV10 relaxations from both sides of the highest top, in VASP, 6 runs (105 atoms): 2,839 to 9,643 s each on 16 vCPUs (AMD EPYC, Intel Xeon).", "single points in r²SCAN+rVV10, in VASP, 10 runs (102 atoms): 562 to 1,365 s each on 16 vCPUs (AMD EPYC, Intel Xeon).", "r²SCAN+rVV10 vibrations of the gas in the held film, in VASP, 10 runs (105 atoms): 2,582 to 5,894 s each on 16 vCPUs (AMD EPYC, Intel Xeon)."]}